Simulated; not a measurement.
{"material": "amorphous Si₂Ta₂O₉ on monolayer MoTe₂", "family": "amorphous insulators on monolayer channels", "design": {"channel": "MoTe2", "host": "Si", "guest": "Ta", "share": 0.5, "nitrogen": 0}, "what": "one periodic stack of amorphous Si₂Ta₂O₉ and monolayer MoTe₂, with two interfaces", "formula": "Mo12Ta22H8O103Si22Te24", "method": "A stack is periodic, with one perfect trigonal prismatic sheet of 12 formula units between the two faces of a film of the insulator. The film was melted and quenched alone by the learned potential PET-MAD, with every mass set to 25 u, and four hydrogens on each face, which extra anions balance (two H₂O in an oxide). Restraints kept it within 21 Å, the anions apart, and each hydrogen on an anion near its face. That potential, with D3's dispersion, laid the sheet on the film and set the stack's height. Then r²SCAN+rVV10 relaxed its atoms for up to about eight steps at Γ, and r²SCAN at one other k-point lined up the sheet and the film's middle by the potentials at their atoms. The insulator's edges are medians over 6 cells of the glass alone, which PET-MAD quenched and r²SCAN relaxed. They are from PBE0 with 1/ε∞ of exact exchange, in one snapshot of PET-MAD's zero-point and 300 K vibrations. The sheet is cut from the 2H crystal, as r²SCAN+rVV10 relaxes that. Its edges are the free sheet's in HSE06, each moved as spin–orbit coupling moves r²SCAN's. The code is our DFT code, but for the crystal, the spin–orbit shifts and the glass's ε∞, which are VASP's.", "check_against_measurements": {"summary": "This method failed its check, against 20 barriers for holes by photoemission on MoS₂ and WS₂ of one or more layers. A change of insulator was 1.31 eV off (root mean square), where 0.5 was allowed and predicting no change gives 1.28. The values were 1.0 eV off, and the worst, one each of TiO₂ and ZnO, 2.5 eV. Three changes of channel on silica were 0.95 eV off, against 0.57. Six conduction edges by internal photoemission were from 0.4 eV too low to 1.4 eV too high. These figures are from before hydrogen was tethered to the anions in the melt. The channel's gap, which the barrier for electrons subtracts, is unchecked, as are the density, the permittivity and the bonds.", "properties": {}}, "caveats": ["The barriers rest on the dipoles of the film's faces, which the potential and the assumed amount of hydrogen set, and the standard errors leave that out. The potential feels no long-range field, and nothing keeps a film unpolarised. So a stack's barriers are for the film's middle, between faces whose own can differ by 2 eV. An insulator that is grown on a sheet may meet it quite differently, and its screening of the sheet's gap isn't included.", "A stack has a gap if r²SCAN gives it over 0.3 eV at its one k-point. The others are averaged in, and the mean is unsound if they are the majority.", "By our own rule, a cell is partly crystallised if its cations' strongest Bragg peak is over half a perfect crystal's. Glassy ones have 0.15 to 0.4 of it, and some lie between.", "The hybrid's gaps of these glasses can miss those of real films by about 2 eV either way. Silica's is 9.9 eV against a measured 8.9 (Afanas'ev and Stesmans, 2000).", "The quick quench leaves defects in some films, such as molecules of water, or silicon with under four anions."], "against_photoemission": "This very pair wasn't compared. In the check's SiO₂ on multilayer MoTe₂, the insulator's conduction edge over the channel's valence edge is 0.28 eV below one group's measured value. This design may miss by another amount.", "this_stack": {"electron_barrier_ev": 0.672, "hole_barrier_ev": 4.713, "r2scan_gap_at_one_k_point_ev": 1.164}, "mean_of_all_stacks": {"electron_barrier_ev": 0.762, "hole_barrier_ev": 4.623, "percent_with_a_gap": 93.75}, "partly_crystallised": false, "strongest_bragg_peak_of_the_cations": 0.236, "closest_pair_across_without_hydrogen": {"atoms": "Te–O", "angstrom": 3.14}, "hydrogens_on_no_anion": 0, "quench_ps": 13.8, "structure_from_learned_potential": {"lattice_angstrom": [[12.271, 0.0, 0.0], [-6.135, 10.627, 0.0], [0.0, 0.0, 28.624]], "sites_fractional": [["Mo", 0.1759, 0.6824, 0.0629], ["Te", 0.8411, 0.3476, 0.0001], ["Te", 0.8427, 0.3489, 0.127], ["Mo", 0.343, 0.0146, 0.0623], ["Te", 0.0081, 0.6798, 0.0001], ["Te", 0.009, 0.682, 0.1257], ["Mo", 0.1753, 0.1828, 0.0624], ["Te", 0.8409, 0.8473, 0.0003], ["Te", 0.8435, 0.849, 0.1259], ["Mo", 0.3421, 0.5143, 0.0635], ["Te", 0.0076, 0.182, 0.0002], ["Te", 0.0084, 0.1825, 0.1253], ["Mo", 0.5091, 0.849, 0.0634], ["Te", 0.1756, 0.5147, 0.0007], ["Te", 0.1748, 0.5152, 0.1257], ["Mo", 0.5089, 0.3489, 0.064], ["Te", 0.176, 0.0152, 0.9999], ["Te", 0.1759, 0.0157, 0.1236], ["Mo", 0.6757, 0.6812, 0.0635], ["Te", 0.3436, 0.3487, 0.0003], ["Te", 0.3402, 0.3467, 0.1264], ["Mo", 0.8417, 0.015, 0.063], ["Te", 0.5087, 0.6814, 0.0009], ["Te", 0.5089, 0.6817, 0.126], ["Mo", 0.6778, 0.1822, 0.0641], ["Te", 0.3432, 0.8482, 0.9997], ["Te", 0.3421, 0.8492, 0.1258], ["Mo", 0.842, 0.514, 0.0634], ["Te", 0.5131, 0.1845, 0.0023], ["Te", 0.5078, 0.1799, 0.1258], ["Mo", 0.0081, 0.8474, 0.0625], ["Te", 0.6753, 0.5141, 0.0007], ["Te", 0.6756, 0.5146, 0.1267], ["Mo", 0.0076, 0.3487, 0.0631], ["Te", 0.6751, 0.0156, 0.0004], ["Te", 0.6762, 0.0143, 0.1266], ["O", 0.1223, 0.0706, 0.6268], ["O", 0.0344, 0.7029, 0.4956], ["Ta", 0.6747, 0.759, 0.6745], ["Si", 0.3655, 0.5958, 0.3218], ["O", 0.0425, 0.0435, 0.7134], ["O", 0.0355, 0.2704, 0.2627], ["Si", 0.7958, 0.7045, 0.4385], ["Si", 0.2367, 0.0417, 0.6328], ["Si", 0.3854, 0.1095, 0.7773], ["Ta", 0.5346, 0.4858, 0.6857], ["Ta", 0.9849, 0.1168, 0.7582], ["O", 0.1076, 0.5936, 0.4255], ["O", 0.8749, 0.4567, 0.506], ["Si", 0.8242, 0.7664, 0.5449], ["O", 0.511, 0.428, 0.6214], ["O", 0.343, 0.9654, 0.7914], ["O", 0.1943, 0.7233, 0.8218], ["O", 0.4217, 0.7776, 0.4237], ["O", 0.5319, 0.1109, 0.6416], ["O", 0.7079, 0.6239, 0.6894], ["O", 0.2566, 0.1103, 0.7899], ["Ta", 0.272, 0.6316, 0.5573], ["O", 0.0846, 0.2904, 0.7603], ["O", 0.7229, 0.381, 0.5765], ["O", 0.8878, 0.106, 0.6951], ["O", 0.4793, 0.5911, 0.3492], ["O", 0.6544, 0.6423, 0.4153], ["Ta", 0.5939, 0.9674, 0.4311], ["O", 0.3533, 0.1856, 0.4573], ["Si", 0.0436, 0.1292, 0.3815], ["O", 0.3704, 0.3418, 0.3938], ["O", 0.8069, 0.4263, 0.8489], ["Ta", 0.3315, 0.0207, 0.4439], ["O", 0.1559, 0.1259, 0.4094], ["O", 0.0256, 0.0453, 0.8091], ["O", 0.5709, 0.9689, 0.5821], ["O", 0.7064, 0.9256, 0.3983], ["Ta", 0.0128, 0.11, 0.2796], ["O", 0.3481, 0.0424, 0.3774], ["O", 0.2365, 0.8414, 0.4281], ["O", 0.58, 0.9679, 0.7684], ["O", 0.3464, 0.7936, 0.7347], ["Si", 0.857, 0.401, 0.5582], ["O", 0.7929, 0.702, 0.4936], ["O", 0.5768, 0.2557, 0.2332], ["O", 0.3856, 0.0949, 0.909], ["O", 0.103, 0.222, 0.3367], ["Ta", 0.089, 0.3998, 0.3108], ["O", 0.2225, 0.3183, 0.4669], ["O", 0.3661, 0.1749, 0.6437], ["Ta", 0.965, 0.0324, 0.6522], ["Ta", 0.5152, 0.1148, 0.8684], ["O", 0.4013, 0.3252, 0.2878], ["O", 0.7244, 0.2027, 0.7181], ["Si", 0.2456, 0.6249, 0.8333], ["O", 0.4931, 0.9564, 0.8552], ["O", 0.6189, 0.789, 0.6163], ["O", 0.1209, 0.7653, 0.7401], ["O", 0.203, 0.9615, 0.4932], ["Si", 0.5193, 0.9752, 0.6343], ["O", 0.0169, 0.3497, 0.4658], ["O", 0.2853, 0.4626, 0.2908], ["O", 0.2284, 0.9603, 0.587], ["O", 0.5313, 0.2559, 0.3365], ["O", 0.3773, 0.8638, 0.6437], ["O", 0.8282, 0.0811, 0.7803], ["O", 0.2125, 0.5045, 0.5117], ["O", 0.9528, 0.4, 0.7849], ["O", 0.958, 0.1545, 0.4159], ["O", 0.4349, 0.0309, 0.2927], ["Si", 0.8076, 0.8935, 0.3775], ["O", 0.9579, 0.3246, 0.3559], ["O", 0.7086, 0.869, 0.7229], ["O", 0.3045, 0.1073, 0.2308], ["Ta", 0.266, 0.7234, 0.399], ["Si", 0.7474, 0.3434, 0.7071], ["Si", 0.0828, 0.4224, 0.7623], ["O", 0.2192, 0.9489, 0.6765], ["O", 0.8403, 0.0071, 0.2665], ["O", 0.9524, 0.6155, 0.7999], ["Si", 0.9688, 0.2436, 0.5821], ["Si", 0.132, 0.3561, 0.496], ["O", 0.8679, 0.8472, 0.4178], ["O", 0.7462, 0.6458, 0.5792], ["O", 0.5546, 0.4407, 0.5202], ["O", 0.0261, 0.3326, 0.6277], ["O", 0.9171, 0.102, 0.6009], ["Ta", 0.484, 0.3715, 0.3445], ["Ta", 0.0401, 0.4873, 0.6494], ["O", 0.8666, 0.6305, 0.4213], ["O", 0.1041, 0.4795, 0.7106], ["O", 0.7305, 0.1397, 0.4331], ["Si", 0.4858, 0.1884, 0.6733], ["Ta", 0.4236, 0.8663, 0.7936], ["O", 0.9347, 0.0042, 0.3509], ["O", 0.6382, 0.5256, 0.3378], ["Ta", 0.9545, 0.563, 0.4539], ["O", 0.1194, 0.671, 0.6551], ["O", 0.7289, 0.7796, 0.339], ["Si", 0.276, 0.2464, 0.4347], ["Ta", 0.2371, 0.8069, 0.6891], ["O", 0.6175, 0.9722, 0.6707], ["O", 0.6113, 0.9086, 0.4913], ["O", 0.2463, 0.5704, 0.3544], ["Ta", 0.6316, 0.4697, 0.5734], ["Si", 0.8664, 0.4634, 0.7979], ["O", 0.501, 0.6197, 0.685], ["O", 0.5313, 0.9906, 0.371], ["Si", 0.6284, 0.6425, 0.36], ["O", 0.4467, 0.377, 0.7294], ["O", 0.4367, 0.1311, 0.7248], ["Si", 0.4079, 0.9743, 0.3451], ["O", 0.6607, 0.2089, 0.8969], ["O", 0.6168, 0.3268, 0.6811], ["Ta", 0.7166, 0.0433, 0.7252], ["O", 0.4468, 0.7062, 0.5481], ["O", 0.1181, 0.0328, 0.2953], ["O", 0.4749, 0.022, 0.4607], ["O", 0.2235, 0.7512, 0.5496], ["Si", 0.1554, 0.0233, 0.2414], ["O", 0.0818, 0.8623, 0.8152], ["O", 0.3064, 0.8216, 0.3418], ["O", 0.9733, 0.5036, 0.5892], ["Ta", 0.4501, 0.1858, 0.2708], ["O", 0.974, 0.8334, 0.5561], ["O", 0.0602, 0.5054, 0.2813], ["Si", 0.0856, 0.7418, 0.794], ["O", 0.8522, 0.8651, 0.6484], ["O", 0.7645, 0.4198, 0.7552], ["O", 0.2125, 0.5774, 0.8869], ["O", 0.8579, 0.4059, 0.4185], ["O", 0.8614, 0.2697, 0.5594], ["O", 0.1942, 0.5089, 0.7979], ["O", 0.3946, 0.7148, 0.8239], ["O", 0.076, 0.2722, 0.5424], ["O", 0.0996, 0.8793, 0.2234], ["O", 0.0775, 0.0903, 0.2201], ["O", 0.2196, 0.5574, 0.6131], ["O", 0.7686, 0.861, 0.5447], ["O", 0.5003, 0.1952, 0.8133], ["O", 0.872, 0.4191, 0.6748], ["Ta", 0.1289, 0.8415, 0.5384], ["O", 0.4242, 0.719, 0.2896], ["O", 0.1692, 0.045, 0.876], ["Ta", 0.8926, 0.2738, 0.4182], ["Si", 0.1343, 0.0114, 0.8201], ["Ta", 0.6086, 0.8515, 0.5552], ["H", 0.3191, 0.4076, 0.2819], ["H", 0.3852, 0.7703, 0.2941], ["H", 0.781, 0.9249, 0.2785], ["H", 0.0901, 0.8175, 0.2461], ["H", 0.3006, 0.0727, 0.8978], ["H", 0.1789, 0.489, 0.892], ["H", 0.7606, 0.3426, 0.8628], ["H", 0.1038, 0.9886, 0.8968]]}, "structure_after_r2scan": {"lattice_angstrom": [[12.271, 0.0, 0.0], [-6.135, 10.627, 0.0], [0.0, 0.0, 28.624]], "sites_fractional": [["Mo", 0.2194, 0.6693, 0.0593], ["Te", 0.8838, 0.3325, 0.9957], ["Te", 0.8859, 0.3334, 0.1234], ["Mo", 0.387, 0.9981, 0.059], ["Te", 0.0506, 0.6649, 0.9964], ["Te", 0.0511, 0.6656, 0.1224], ["Mo", 0.2192, 0.1697, 0.0589], ["Te", 0.884, 0.8318, 0.996], ["Te", 0.8851, 0.8327, 0.1229], ["Mo", 0.3867, 0.4984, 0.0601], ["Te", 0.0508, 0.1664, 0.9961], ["Te", 0.0513, 0.1683, 0.1212], ["Mo", 0.5495, 0.8319, 0.0597], ["Te", 0.2195, 0.4997, 0.9981], ["Te", 0.2178, 0.4998, 0.1217], ["Mo", 0.5494, 0.3312, 0.0599], ["Te", 0.2171, 0.9983, 0.9976], ["Te", 0.2178, 0.9995, 0.12], ["Mo", 0.7194, 0.6675, 0.0596], ["Te", 0.3863, 0.3344, 0.9963], ["Te", 0.3841, 0.3315, 0.1234], ["Mo", 0.8856, 0.9979, 0.0593], ["Te", 0.5518, 0.6661, 0.9971], ["Te", 0.5522, 0.6663, 0.1226], ["Mo", 0.7214, 0.168, 0.0601], ["Te", 0.3858, 0.833, 0.9956], ["Te", 0.3848, 0.8332, 0.1229], ["Mo", 0.8854, 0.4976, 0.0595], ["Te", 0.5553, 0.1668, 0.9977], ["Te", 0.5517, 0.1646, 0.1223], ["Mo", 0.0478, 0.8297, 0.0593], ["Te", 0.7176, 0.4984, 0.9972], ["Te", 0.7181, 0.4988, 0.1221], ["Mo", 0.0486, 0.3326, 0.059], ["Te", 0.7181, 0.9993, 0.9972], ["Te", 0.7189, 0.9987, 0.1223], ["O", 0.1138, 0.077, 0.6275], ["O", 0.0228, 0.6986, 0.4973], ["Ta", 0.6687, 0.7715, 0.6779], ["Si", 0.3578, 0.5926, 0.324], ["O", 0.0403, 0.0615, 0.7155], ["O", 0.0299, 0.2674, 0.2644], ["Si", 0.784, 0.7012, 0.4412], ["Si", 0.2272, 0.0454, 0.6325], ["Si", 0.3691, 0.1078, 0.768], ["Ta", 0.5311, 0.4976, 0.6873], ["Ta", 0.9775, 0.1294, 0.7609], ["O", 0.0952, 0.5909, 0.4256], ["O", 0.8644, 0.4556, 0.5074], ["Si", 0.8141, 0.7676, 0.5467], ["O", 0.4994, 0.4377, 0.6231], ["O", 0.3255, 0.9588, 0.7647], ["O", 0.1853, 0.7387, 0.8188], ["O", 0.4141, 0.7764, 0.4248], ["O", 0.5397, 0.1306, 0.6387], ["O", 0.7025, 0.6372, 0.6935], ["O", 0.2447, 0.1081, 0.7869], ["Ta", 0.267, 0.6346, 0.5573], ["O", 0.0772, 0.3027, 0.7623], ["O", 0.7144, 0.3897, 0.5784], ["O", 0.8771, 0.1131, 0.6982], ["O", 0.471, 0.5863, 0.3509], ["O", 0.6423, 0.6376, 0.4184], ["Ta", 0.5828, 0.9653, 0.4317], ["O", 0.3428, 0.184, 0.4599], ["Si", 0.032, 0.1253, 0.384], ["O", 0.3552, 0.3384, 0.3962], ["O", 0.7846, 0.4197, 0.8465], ["Ta", 0.3199, 0.018, 0.4459], ["O", 0.1431, 0.1212, 0.4127], ["O", 0.0217, 0.0599, 0.8115], ["O", 0.5617, 0.9727, 0.5831], ["O", 0.6933, 0.9211, 0.3987], ["Ta", 0.9995, 0.1043, 0.2815], ["O", 0.3324, 0.0364, 0.3797], ["O", 0.2301, 0.8375, 0.4321], ["O", 0.5652, 0.9712, 0.7706], ["O", 0.3264, 0.7705, 0.7345], ["Si", 0.848, 0.4074, 0.5607], ["O", 0.7817, 0.6971, 0.4965], ["O", 0.562, 0.2527, 0.2351], ["O", 0.4109, 0.171, 0.9078], ["O", 0.0922, 0.2184, 0.3396], ["Ta", 0.0812, 0.3953, 0.3118], ["O", 0.2099, 0.3144, 0.4699], ["O", 0.3614, 0.1795, 0.6354], ["Ta", 0.9591, 0.0422, 0.6551], ["Ta", 0.4994, 0.1269, 0.8647], ["O", 0.3919, 0.3257, 0.2901], ["O", 0.7119, 0.2129, 0.7193], ["Si", 0.2283, 0.6369, 0.8364], ["O", 0.4223, 0.9548, 0.8504], ["O", 0.6183, 0.8025, 0.6184], ["O", 0.0963, 0.7602, 0.7383], ["O", 0.1878, 0.9591, 0.4943], ["Si", 0.5182, 0.9898, 0.6355], ["O", 0.0072, 0.3497, 0.4666], ["O", 0.277, 0.4603, 0.2929], ["O", 0.2141, 0.9578, 0.5879], ["O", 0.5141, 0.2485, 0.3392], ["O", 0.3765, 0.8864, 0.6489], ["O", 0.8191, 0.0928, 0.7828], ["O", 0.2047, 0.5068, 0.5116], ["O", 0.936, 0.4052, 0.7818], ["O", 0.9454, 0.1504, 0.4181], ["O", 0.417, 0.0261, 0.2943], ["Si", 0.7964, 0.889, 0.3797], ["O", 0.9504, 0.3238, 0.3578], ["O", 0.6985, 0.8792, 0.7267], ["O", 0.2896, 0.1078, 0.2324], ["Ta", 0.2568, 0.7203, 0.4005], ["Si", 0.7399, 0.3551, 0.7062], ["Si", 0.0719, 0.433, 0.7639], ["O", 0.2112, 0.9608, 0.6782], ["O", 0.8257, 0.0114, 0.2714], ["O", 0.9384, 0.6194, 0.8032], ["Si", 0.9602, 0.2515, 0.5855], ["Si", 0.1214, 0.3572, 0.4977], ["O", 0.8547, 0.8445, 0.4214], ["O", 0.7348, 0.6514, 0.5828], ["O", 0.546, 0.4505, 0.522], ["O", 0.0211, 0.3425, 0.6303], ["O", 0.9071, 0.1093, 0.604], ["Ta", 0.4711, 0.3667, 0.3473], ["Ta", 0.0381, 0.5008, 0.6508], ["O", 0.856, 0.6292, 0.4229], ["O", 0.0988, 0.4911, 0.712], ["O", 0.7189, 0.1367, 0.4333], ["Si", 0.483, 0.2044, 0.6668], ["Ta", 0.4022, 0.8643, 0.7911], ["O", 0.9246, 0.999, 0.3539], ["O", 0.6288, 0.5185, 0.3415], ["Ta", 0.9433, 0.5598, 0.4549], ["O", 0.1227, 0.6853, 0.6553], ["O", 0.7212, 0.7729, 0.3419], ["Si", 0.2636, 0.2429, 0.4374], ["Ta", 0.2315, 0.8181, 0.6936], ["O", 0.6162, 0.9861, 0.6719], ["O", 0.6013, 0.9106, 0.4924], ["O", 0.2395, 0.5675, 0.3568], ["Ta", 0.6204, 0.4757, 0.5754], ["Si", 0.8507, 0.4679, 0.7972], ["O", 0.496, 0.631, 0.6856], ["O", 0.5186, 0.9889, 0.3721], ["Si", 0.6198, 0.6364, 0.3626], ["O", 0.4428, 0.3948, 0.732], ["O", 0.428, 0.1583, 0.7178], ["Si", 0.3936, 0.9705, 0.3464], ["O", 0.6577, 0.1915, 0.881], ["O", 0.6133, 0.3442, 0.6774], ["Ta", 0.7067, 0.0545, 0.7289], ["O", 0.4427, 0.7076, 0.5507], ["O", 0.1098, 0.0331, 0.2987], ["O", 0.4645, 0.0209, 0.4618], ["O", 0.2197, 0.7545, 0.5484], ["Si", 0.1429, 0.0161, 0.2446], ["O", 0.0648, 0.8681, 0.8126], ["O", 0.2917, 0.8177, 0.3447], ["O", 0.9666, 0.5127, 0.5903], ["Ta", 0.435, 0.183, 0.2718], ["O", 0.9634, 0.8323, 0.5574], ["O", 0.0546, 0.5027, 0.2832], ["Si", 0.0679, 0.7464, 0.7929], ["O", 0.8476, 0.8746, 0.6529], ["O", 0.7533, 0.434, 0.7532], ["O", 0.1847, 0.6044, 0.8897], ["O", 0.8444, 0.4019, 0.4202], ["O", 0.8509, 0.2756, 0.5637], ["O", 0.1744, 0.5176, 0.8024], ["O", 0.3783, 0.7207, 0.826], ["O", 0.0648, 0.2779, 0.545], ["O", 0.1054, 0.8748, 0.2299], ["O", 0.0545, 0.0715, 0.2232], ["O", 0.212, 0.5627, 0.6131], ["O", 0.7608, 0.864, 0.5447], ["O", 0.4833, 0.1837, 0.805], ["O", 0.8673, 0.4293, 0.6752], ["Ta", 0.118, 0.8391, 0.5395], ["O", 0.4224, 0.7169, 0.2925], ["O", 0.1736, 0.0472, 0.8745], ["Ta", 0.8822, 0.2717, 0.4189], ["Si", 0.1259, 0.0178, 0.8202], ["Ta", 0.6015, 0.8562, 0.5569], ["H", 0.3108, 0.4065, 0.2821], ["H", 0.3741, 0.7565, 0.2843], ["H", 0.7577, 0.9262, 0.2741], ["H", 0.0354, 0.8036, 0.2444], ["H", 0.3224, 0.1388, 0.9], ["H", 0.198, 0.5465, 0.9083], ["H", 0.7489, 0.3333, 0.8586], ["H", 0.1279, 0.9819, 0.8973]]}, "definitions": "The barrier for holes is the channel's valence edge less the insulator's, and that for electrons is the insulator's conduction edge less the channel's. By our own rule, the glass's valence edge passes over one filled level for every 20 anions, which in oxides usually puts it 0.2 to 0.7 eV under the highest, and with nitrogen can put it further. Its conduction edge passes over up to as many empty levels that are spread over fewer than ten atoms.", "run_times": ["r²SCAN and HSE06 on the channel in our DFT code, 2 runs (3 to 12 atoms): 17 to 235 s each on 16 vCPUs (AMD EPYC, Intel Xeon).", "melt, quench and vibrations of the glass with PET-MAD, 6 runs (104 atoms): 1,718 to 2,191 s each on 4 vCPUs (AMD EPYC).", "r²SCAN relaxation of the glass in our DFT code, 6 runs (104 atoms): 182 to 539 s each on 16 vCPUs (AMD EPYC, Intel Xeon).", "levels of the glass in our DFT code, once with HSE06 and twice with dielectric-dependent PBE0, 6 runs (104 atoms): 229 to 577 s each on 16 vCPUs (AMD EPYC, Intel Xeon).", "melt and quench of the film with PET-MAD, 16 runs (155 atoms): 921 to 2,681 s each on 4 vCPUs (AMD EPYC, Intel Xeon).", "relaxation of the sheet on the film with PET-MAD and D3, 16 runs (191 atoms): 321 to 770 s each on 4 vCPUs (AMD EPYC, Intel Xeon).", "r²SCAN+rVV10 relaxation of the stack in our DFT code, 16 runs (191 atoms): 99 to 500 s each on 16 vCPUs (AMD EPYC, Intel Xeon)."]}